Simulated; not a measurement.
{"formula": "CrTa2O5N", "space_group": "Pmn2_1", "property": "dielectric response", "method": {"name": "r²SCAN+U (U = 1 eV on Cr) finite displacements for the vibrations and the Born charges, by forces and Berry phases, and HSE06 perturbation theory for the electronic permittivity, at 0 K, in its magnetic order and averaged over that order's domains", "program": "dft", "known_error": "In our tests of this method on magnetic insulators in which HSE06 gave a value, most of them with a U, the electronic permittivity was typically 5% from the measured one (12 crystals, whose mean errors reached 10%), and the static one typically 7% (15, many measured at room temperature, whose mean errors reached 21%)."}, "notes": ["Perturbation theory here doesn't take r²SCAN with spin, so the electronic permittivity is HSE06's, on the same structure.", "The indices and the reflectance, at normal incidence, hold well below the gap and above the vibrations, and the polarisability is by Clausius and Mossotti's relation. A single permittivity is a mean over directions, and the single index and the reflectance follow from the mean electronic permittivity. The principal indices are listed lowest first, and the birefringence is their spread.", "Tensors have x along a and y in the plane of a and b, and a Born tensor is that of the atom at its site's listed position, with a row for each direction of the field. An element's sites are numbered in the structure's order.", "The listed frequencies are harmonic, at Γ and transverse, with each degenerate set given once. Stability away from Γ wasn't calculated.", "The static permittivity is for a cell that keeps its shape, so it leaves out any part from a piezoelectric strain.", "The values leave out spin–orbit coupling.", "The remaining notes are on the crystal's structure and ground state.", "In our tests on oxides, the gap in r²SCAN with a U missed measured ones by 0.5 eV on average, and was about as often too wide as too narrow.", "r²SCAN+U can choose the wrong magnetic order, or give one to a crystal that really has none."], "structure": {"cell": {"a": 9.17, "b": 4.692, "c": 4.696}, "sites": [["Cr", "2a", 0, 0.2483, 0], ["Ta", "4b", 0.1621, 0.7438, 0.4799], ["O", "2a", 0, 0.943, 0.694], ["O", "4b", 0.1678, 0.0529, 0.1956], ["O", "4b", 0.1686, 0.4458, 0.8037], ["N", "2a", 0, 0.5497, 0.3017]], "relaxed_in": "r²SCAN+U (U = 1 eV on Cr)", "starting_structure": "a calculated one from the Alexandria database"}, "values": {"static_permittivity": 32.8, "electronic_permittivity": 5.61, "ionic_permittivity": 27.2, "refractive_index": 2.37, "principal_refractive_indices": [2.261, 2.293, 2.539], "birefringence": 0.277, "reflectance_below_the_gap": 0.165, "electronic_polarisability_Å3_per_formula_unit": 14.6, "static_permittivity_tensor": [[51.7, 0, 0], [0, 24.3, 0], [0, 0, 22.4]], "electronic_permittivity_tensor": [[6.45, 0, 0], [0, 5.26, 0], [0, 0, 5.11]], "born_charges_e": [{"site": "Cr", "mean": 3.71, "tensor": [[3.91, 0, 0], [0, 3.63, 0.74], [0, 0.72, 3.58]]}, {"site": "Ta", "mean": 7.19, "tensor": [[8.78, 0.44, 0.34], [0.12, 6.49, -0.87], [0.1, -0.84, 6.29]]}, {"site": "O1", "mean": -2.82, "tensor": [[-3.23, 0, 0], [0, -2.51, -1.38], [0, -1.41, -2.7]]}, {"site": "O2", "mean": -2.98, "tensor": [[-3.13, -0.61, 0.58], [-0.35, -3.09, 1.74], [0.49, 1.67, -2.72]]}, {"site": "O3", "mean": -2.93, "tensor": [[-3.4, 0.61, -0.6], [0.57, -2.6, 1.49], [-0.34, 1.48, -2.79]]}, {"site": "N", "mean": -3.44, "tensor": [[-5.17, 0, 0], [0, -2.7, -1.34], [0, -1.27, -2.44]]}], "infrared_active_frequencies_cm-1": [55, 136, 140, 153, 181, 221, 227, 227, 230, 239, 256, 280, 295, 296, 320, 322, 344, 345, 352, 380, 388, 422, 437, 437, 443, 477, 494, 510, 533, 549, 566, 591, 598, 606, 657, 767, 818, 832, 869], "permittivity_that_each_adds": [0.03, 0.0, 0.0, 0.0, 0.0, 0.24, 12.1, 2.32, 2.25, 0.58, 0.41, 0.41, 0.23, 0.12, 1.32, 1.24, 0.25, 0.16, 2.05, 0.0, 0.06, 0.0, 0.02, 0.05, 0.0, 0.02, 0.65, 1.13, 0.71, 0.04, 0.13, 0.4, 0.01, 0.16, 0.01, 0.02, 0.02, 0.0, 0.0], "other_optical_frequencies_cm-1": [63, 129, 177, 252, 285, 301, 417, 436, 474, 557, 628, 789], "highest_polar_longitudinal_frequency_cm-1": 872}, "ground_state": {"method": "r²SCAN+U", "program": "dft", "energy_above_hull_meV_per_atom": 41, "magnetic_order": "antiferromagnetic"}, "notes_on_the_results": {"notes": ["Of the 27.2 that the ions add to the mean permittivity, 12.1 comes from the vibration at 227 cm⁻¹ (kinetic energy 62% O and 24% Ta), 2.32 from that at 227 cm⁻¹ (43% O, 36% Ta and 19% Cr) and 2.25 from that at 230 cm⁻¹ (38% O, 33% Ta and 26% Cr). The lowest vibration that adds 0.1 or more is at 221 cm⁻¹ (65% O and 34% N), and adds 0.24. The polar vibrations' mean frequency, weighted by what each adds and taken over inverse squares, is 257 cm⁻¹.", "The lowest optical vibration's kinetic energy is 99% Ta, and the highest one's 59% O and 40% N.", "For comparison, the crystal was relaxed again and calculated wholly in PBEsol, with a U of 2.8 eV on Cr. Its volume there is 0.6% smaller. Its gap on the k-mesh is then 1.70 eV. That gives a mean electronic permittivity of 6.99 and a static one of 34.6, with the lowest vibration at 53 cm⁻¹. That relaxation, and any run in PBEsol with phonons or Berry phases, count in this record's times, but not in its values."]}, "run_times": {"this_property": ["r²SCAN+U finite-difference Γ-point phonons with their ground state (36 atoms, 32 k-points, spin-polarised): 53 min on 16 vCPUs (Intel Xeon).", "r²SCAN+U single point with Berry-phase polarisation, 61 runs (36 atoms, 72 k-points, spin-polarised): 28 s to 3.0 min each on 16 vCPUs, summing to 1.7 h.", "HSE06 single point (36 atoms, 12 k-points, spin-polarised): 2.1 min on 16 vCPUs (Intel Xeon).", "HSE06 DFPT permittivity and Born charges with their ground state (36 atoms, 12 k-points, further k-points of its own for the field's response, spin-polarised): 15 min on 32 vCPUs (Intel Xeon).", "PBEsol+U single point (36 atoms, 24 k-points, spin-polarised): 73 s on 4 vCPUs (Intel Xeon).", "PBEsol+U single point (36 atoms, 90 k-points, spin-polarised): 52 s on 16 vCPUs (Intel Xeon).", "PBEsol+U relaxation (36 atoms, 24 k-points, spin-polarised, 6 steps): 15 s on 16 vCPUs (AMD EPYC).", "PBEsol+U single point with band energies, 4 runs (36 atoms, 90 k-points, spin-polarised): from 41 s (bands at 67 k-points) to 79 s (bands at 47 k-points) on 16 vCPUs, summing to 3.9 min.", "PBEsol+U DFPT Γ-point phonons, permittivity and Born charges with their ground state (36 atoms, 32 k-points, further k-points of its own for the field's response, spin-polarised): 9.1 min on 16 vCPUs (Intel Xeon).", "Together these used 54 vCPU-hours."]}}